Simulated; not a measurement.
{"formula": "Mn2O(PO4)", "space_group": "Pnma", "property": "effective masses", "method": {"name": "r²SCAN+U without spin–orbit coupling or phonons, as the bare bands' conductivity masses, averaged over each edge's carriers at 300 K", "program": "The DFT code and BoltzTraP2 26.3.1", "known_error": "We have no test on magnets, whose masses depend strongly on the functional and the U."}, "notes": ["A carrier's mass is the harmonic mean over directions.", "The distance to the next band is the least at one k-point, among the states within 0.1 eV of the edge.", "A density-of-states mass is that of one band with both spins which would hold as many carriers.", "The moments are held in their order, which a real crystal may have lost at 300 K. Another order, even of nearly the same energy, can halve or double a heavy mass.", "These masses can depend strongly on the U, and with the same U two codes differed by a quarter in one of our tests. Real carriers in such a crystal may hop as small polarons, which are left out.", "Coordinates of k are in the reciprocal axes of the conventional cell.", "The remaining notes are on the crystal's structure and ground state.", "In our tests on oxides, the gap in r²SCAN with a U missed measured ones by 0.5 eV on average, and was about as often too wide as too narrow.", "r²SCAN+U can choose the wrong magnetic order, or give one to a crystal that really has none."], "caution": "Some of these results are doubtful; see the notes after them.", "structure": {"cell": {"a": 7.651, "b": 6.343, "c": 7.815}, "sites": [["Mn", "4a", 0, 0, 0], ["Mn", "4c", 0.1436, 0.25, 0.3234], ["P", "4c", 0.3647, 0.25, 0.8336], ["O", "4c", 0.0195, 0.25, 0.5483], ["O", "4c", 0.1906, 0.25, 0.9306], ["O", "4c", 0.408, 0.25, 0.391], ["O", "8d", 0.1322, 0.5519, 0.2154]], "relaxed_in": "r²SCAN+U (U = 1.7 eV on Mn)", "starting_structure": "a calculated one from the Materials Project"}, "values": {"electron_mass_mₑ": 3.0, "electron_masses_by_direction_mₑ": {"along b": 2.8, "along c": 2.9, "along a": 3.2}, "electron_density_of_states_mass_mₑ": 3.1, "effective_density_of_conduction_states_at_300_K_per_cm3": 1.4e+20, "conduction_bottom_at": "zone-boundary point k = (0, 0.5, 0.5)", "distance_to_the_next_conduction_band_of_its_spin_eV": 0.0, "distance_to_the_conduction_bottom_of_the_other_spin_eV": 1.97, "hole_mass_mₑ": 2.4, "hole_masses_by_direction_mₑ": {"along a": 1.5, "along b": 2.3, "along c": 7.0}, "hole_density_of_states_mass_mₑ": 2.8, "effective_density_of_valence_states_at_300_K_per_cm3": 1.2e+20, "valence_top_at": "near k = (0, 0.33, 0)", "distance_to_the_next_valence_band_of_its_spin_eV": 0.0, "distance_to_the_valence_top_of_the_other_spin_eV": 1.67}, "ground_state": {"method": "r²SCAN+U", "program": "dft", "energy_above_hull_meV_per_atom": 1, "magnetic_order": "ferromagnetic", "kind_of_order_is_decided_in_this_method": false}, "notes_on_the_results": {"notes": ["Two bands of one spin meet at the conduction bottom.", "The gap of these bands, 0.82 eV, is well under HSE06's, 2.05, but HSE06 can overstate the gaps of such compounds, so either may be the nearer.", "The remaining notes are on the crystal's structure and ground state.", "The magnetic order is undecided, since the lowest states are too close to rank with confidence.", "The gap depends on the order: in r²SCAN+U and on the same k-points, another state, with a net moment of 4.0 μB per formula unit, has a gap that is 0.35 eV wider."]}, "run_times": {"this_property": ["r²SCAN+U single point with band energies, 9 runs (32 atoms, 96 k-points, spin-polarised): from 29 s (bands at 2 k-points) to 1.7 min (bands at 223 k-points) on 16 vCPUs (AMD EPYC), summing to 10 min.", "BoltzTraP2, band interpolation and Boltzmann transport (32 atoms, 8 bands, 586 irreducible k-points): 18 s on 4 vCPUs (Intel Xeon).", "Together these used 2.7 vCPU-hours."]}}